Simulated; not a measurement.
{"fragment": "Mo(N(CH3)2)4", "formula": "MoC8H24N4", "covered_by": "Si*, 26 in the cell, or 15.7 a nm²", "face": "tetragonal MoSi₂(112)", "about": "Part of a network of reactions for the thermal atomic layer deposition of MoSi2 on itself. The slab was cut from the crystal at rev-vdW-DF2's lattice (a = 3.215, c = 7.867 Å), and is 8.3 Å thick, with its lowest 57% of atoms held and Si outermost. In rev-vdW-DF2 it had the lowest surface energy of 19 endings of 9 low-index faces that aren't polar, each in its smallest cell, at chemical potentials midway between those of the film's equilibria with its two neighbouring solids. In rev-vdW-DF2's tests of this slab with Cl, CO and an adatom, a finer k-mesh than the energies' moved an energy of adsorption by up to 0.02 eV (1.8%), a wider cell (where the site was the same) by 0.03 eV (2.3%), and more held layers by 0.09 eV (7.4%), where the percentages are of those energies' mean size. Its outer atoms shift off their symmetric places, in patterns that lie within 0.02 eV a cell of one another. The film is taken to be this form of the crystal, though it may grow in another, or be amorphous.", "method": "Plane-wave PAW DFT in our DFT code. rev-vdW-DF2 made the structures and vibrations, from starts that learned potentials proposed, and r²SCAN+rVV10, optB88-vdW and RPBE are single points on those structures. optB88-vdW is close kin to rev-vdW-DF2, so their agreement shows little. RPBE has no dispersion, so it binds large fragments too weakly, to the slab and to each other. A star marks what is adsorbed. Energies are electronic, with no zero-point energy unless they say so. PET-MAD ran with D3 dispersion. The slab is Mo32Si80, with its lowest 64 atoms held, in a cell of 1.65 nm² by 30 Å, with a dipole correction. Its k-mesh is 2×2 shifted for structures and 2×2 shifted for energies, which are extrapolated from a Gaussian smearing of 0.2 eV. Each energy had a search for lower electronic states. rev-vdW-DF2's also tested for a magnet, and the other methods have spin only where it found one. In a bond or a structure the slab's atoms are marked (s) and the layer's (l), and z is from the slab's highest atom under the layer alone. Atoms count as bonded within 1.22 times the sum of their covalent radii plus 0.1 Å, and hollows of different stacking aren't told apart. Wavenumbers are with the slab held still, so by the reduced mass the stretch of a bond to one of its atoms is too low, by up to about half where that atom is much the lighter. The layer is held still too, so the stretch of a heavy atom's bond to one of its light atoms can be several times too low. The layer serves as the surface. Its atoms stay near their places in the lowest arrangement found in which all touch the slab, and none of the slab's moves by over about 1.8 Å. Each energy is taken against that layer alone. Whatever the equation names is added to the whole layer. Whether such a layer would form, or last at a process's temperature, isn't tested here.", "the_layer_alone_in_rev-vdW-DF2": {"copies_by_their_bonds": {"Si to 1 Si": 10, "Si to 1 Mo and 2 Si": 4, "Si to 1 Mo and 3 Si": 4, "Si to 1 Mo and 4 Si": 2, "Si to 2 Si": 2, "Si to 1 Mo and 1 Si": 2, "Si to 4 Si": 1, "Si to 3 Si": 1}, "contacts_of_bonding_length_between_copies": {"Si–Si": 41}, "it_rebuilds_the_face": "It moves atoms of the slab by up to about 1.4 Å."}, "known_errors": ["Against 9 binding energies of H, O and small molecules on Ru, Rh and Ir, derived from measurements, the mean absolute error was 0.33 eV (29% of the mean size) in rev-vdW-DF2, 0.49 (43%) in r²SCAN+rVV10, 0.33 (29%) in optB88-vdW and 0.29 (25%) in RPBE. In rev-vdW-DF2, all of them were too strong. RPBE's error is mostly that of NH₃ and two alkanes, which it binds too weakly or not at all. In rev-vdW-DF2, 7 differences between them of over 0.2 eV (0.61 on average) were 25% off, and 100% had the right sign. So rev-vdW-DF2 missed our pass mark (0.2 eV and 25%, with differences under 50% off and 85% right in sign). Trends between faces are barely tested. No measured case had a halogen, a precursor or a large ligand, or was on Mo or a compound.", "In all 26 whole reactions that were checked against tabulated enthalpies (of metal halides, carbonyls and RuO₄), all four methods put the way from the gaseous precursor to the film too far uphill, by a mean 1.6 to 1.9 eV a molecule (47% to 57% of the mean size). Their spread doesn't show this error, and how it's shared among the steps is unknown.", "That check is of clean faces. Among spectators only two values were checked, water's binding among O on Ru and CO's barrier to burning among O on Rh (with 0.44 of a layer, against the measured 0.5), and the mean absolute error was 0.18 eV (20% of the mean size) in rev-vdW-DF2, 0.33 (37%) in r²SCAN+rVV10, 0.18 (21%) in optB88-vdW and 0.27 (30%) in RPBE. These are too few for a pass.", "A lower arrangement may exist. A fragment that is no step's reactant has seldom had such a start.", "Of 161 random states and tops on covered faces, a search twice as long from another seed found one lower by over 0.1 eV for 29 (18%), by 1.12 eV at most, and only a higher one for 25. It found one for 1 of the 2 that had none.", "In 14 random cases with no spin in the narrower cells, VASP's r²SCAN+rVV10 gave the saddles' heights over their two ends within 0.008 eV of this program's on average (1.0% of their mean size), and 0.04 eV at worst."], "search": "The learned potential PET-MAD relaxed 112 starts, and then 96 changes to the lowest. The starts brought the free molecule down onto the layer, and as that could bond its centre to the surface, 72 more were docked. Another learned potential relaxed the lowest again, with more starts. DFT relaxed 4 of the proposed structures.", "reaction": "Mo(N(CH3)2)4(g) → Mo(N(CH3)2)4*", "its_energy_eV": {"covered": {"r²SCAN+rVV10": -3.21, "optB88-vdW": -3.36, "RPBE": -0.32, "signs": "agree"}, "clean": {"rev-vdW-DF2": -3.15, "r²SCAN+rVV10": -3.42, "optB88-vdW": -3.19, "RPBE": -0.29}}, "rise_from_the_clean_face_eV": {"r²SCAN+rVV10": 0.21, "optB88-vdW": -0.16, "RPBE": -0.03, "signs": "differ"}, "in_rev-vdW-DF2": {"bonded": "Mo to 3 Si; N to 1 Si (×2)", "bonded_on_the_clean_face": "Mo to 1 Mo and 3 Si; N to 1 Si (×2)", "bonds_to_the_slab_Å": {"Mo1–Si(l)": [2.66, 2.67, 2.71], "N15–Si(l)": [1.83], "N24–Si(l)": [1.84]}, "own_bonds_Å": {"Mo1–N6": 1.96, "C2–N6": 1.46, "N6–C7": 1.46, "Mo1–N15": 2.34, "C11–N15": 1.48, "N15–C16": 1.48, "Mo1–N24": 2.27, "C20–N24": 1.48, "N24–C25": 1.48, "Mo1–N33": 1.99, "C29–N33": 1.45, "N33–C34": 1.45}, "bader_charge_e": -0.7, "bader_charges_e": {"Mo1": 1.38, "C2": 0.31, "N6": -0.98, "C7": 0.32, "C11": 0.31, "N15": -1.37, "C16": 0.29, "C20": 0.3, "N24": -1.37, "C25": 0.31, "C29": 0.32, "N33": -1.04, "C34": 0.34}, "work_function_eV": {"the_layer_alone": 4.7, "with_it": 3.32}, "structure_Å": "Mo1 0.00 0.00 4.30; C2 -1.45 -2.71 4.73; H3 -1.27 -3.46 5.52; H4 -2.54 -2.76 4.48; H5 -0.90 -3.01 3.83; N6 -1.09 -1.38 5.17; C7 -1.68 -1.13 6.49; H8 -2.77 -1.34 6.46; H9 -1.52 -0.10 6.81; H10 -1.24 -1.81 7.24; C11 -1.67 2.85 4.70; H12 -1.59 2.85 5.80; H13 -0.78 3.33 4.27; H14 -2.55 3.46 4.41; N15 -1.82 1.47 4.19; C16 -3.13 0.94 4.63; H17 -3.26 -0.09 4.27; H18 -3.19 0.95 5.73; H19 -3.95 1.57 4.23; C20 3.08 -0.53 4.69; H21 3.98 -1.11 4.45; H22 3.10 -0.29 5.77; H23 3.11 0.41 4.12; N24 1.86 -1.30 4.36; C25 1.85 -2.53 5.17; H26 1.76 -2.28 6.24; H27 1.02 -3.18 4.89; H28 2.79 -3.09 5.02; C29 1.36 2.28 5.56; H30 0.88 3.08 6.17; H31 1.25 2.55 4.50; H32 2.45 2.30 5.78; N33 0.79 0.98 5.84; C34 1.03 0.56 7.20; H35 0.76 -0.49 7.36; H36 0.45 1.18 7.92; H37 2.10 0.69 7.48; Si(l) -0.82 -1.02 1.98; Si(l) -1.49 1.19 2.42; Si(l) 1.52 -1.43 2.57"}, "doubts": ["Some of these results are doubtful; see the notes after them."], "notes_on_the_results": {"doubts": ["Mo(N(CH3)2)4* moves distant atoms of the slab or the layer by up to 1.4 Å, so its energy may include a change of the face itself.", "In rev-vdW-DF2 1 of 4 starts of Mo(N(CH3)2)4* didn't stay as they were. The lowest of those moved an atom of the surface by 1.7 Å, 0.65 eV below the given state, which may be short-lived.", "In rev-vdW-DF2 1 of 6 starts of Mo(N(CH3)2)4* on the clean face didn't stay as they were. The lowest of those became Mo(N(CH3)2)3* + N(CH3)2*, 0.16 eV below the given state, which may be short-lived.", "The layer itself may not last. In rev-vdW-DF2 a structure of it in which a copy rose out of contact with the slab lay 0.45 eV lower, and was set aside."]}, "run_times": ["a search for a fragment's layers with the learned potential PET-MAD (151 atoms): 5,990 s on 16 vCPUs (AMD EPYC).", "anneals by molecular dynamics, and relaxations with a learned potential, and not DFT, 2 runs (138 to 140 atoms): 32 to 97 s each on one shared H100.", "relaxations with a learned potential, and not DFT, 3 runs (138 to 175 atoms): 2 to 59 s each on one shared H100.", "rev-vdW-DF2 relaxation of a slab in our DFT code, 16 runs (138 to 175 atoms): 125 to 1,508 s each on 16 vCPUs (AMD EPYC, Intel Xeon).", "rev-vdW-DF2 single point on a slab in our DFT code, with a search for lower electronic states, 4 runs (138 to 175 atoms): 54 to 338 s each on 16 vCPUs (AMD EPYC, Intel Xeon).", "a search for a fragment's poses with the learned potential PET-MAD (175 atoms): 2,614 s on 16 vCPUs (AMD EPYC).", "r²SCAN+rVV10 single point on a slab in our DFT code, with a search for lower electronic states, 2 runs (138 to 175 atoms): 135 to 234 s each on 16 vCPUs (AMD EPYC).", "optB88-vdW single point on a slab in our DFT code, with a search for lower electronic states, 2 runs (138 to 175 atoms): 101 to 246 s each on 16 vCPUs (AMD EPYC, Intel Xeon).", "RPBE single point on a slab in our DFT code, with a search for lower electronic states, 2 runs (138 to 175 atoms): 57 to 82 s each on 16 vCPUs (AMD EPYC, Intel Xeon).", "rev-vdW-DF2 force constants of an adsorbate by finite differences in our DFT code, 7 runs (175 atoms): 890 to 2,596 s each on 16 vCPUs (AMD EPYC, Intel Xeon)."]}